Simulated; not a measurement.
{"formula": "PbMn3I8", "space_group": "R-3m", "property": "a calculation that gave no result", "of": {"calculation": "magnetocrystalline anisotropy", "settings": {"functional": "r2SCAN", "self-consistent": false}}, "method": {"name": "magnetocrystalline anisotropy, for the crystal as relaxed in r²SCAN+U+rVV10 (U = 1.7 eV on Mn)", "program": "dft"}, "notes": ["The remaining notes are on the crystal's structure and ground state.", "In our tests on five chlorides and bromides, the gap in r²SCAN with a U was up to 1.5 eV too narrow.", "With spin–orbit coupling a gap in r²SCAN+U+rVV10 is usually too narrow, so it needn't be nearer the real one than the gap without.", "r²SCAN+U+rVV10 can choose the wrong magnetic order, or give one to a crystal that really has none."], "caution": "The crystal's structure or ground state is in some doubt; see the notes after the results.", "structure": {"cell": {"a": 8.545, "c": 20.715}, "sites": [["Pb", "3a", 0, 0, 0], ["Mn", "9e", 0.5, 0, 0], ["I", "6c", 0, 0, 0.2538], ["I", "18h", 0.1549, 0.8451, 0.5835]], "relaxed_in": "r²SCAN+U+rVV10 (U = 1.7 eV on Mn)", "starting_structure": "a calculated one from the Alexandria database"}, "ground_state": {"method": "r²SCAN+U+rVV10", "program": "dft", "energy_above_hull_meV_per_atom": 23, "magnetic_order": "antiferromagnetic"}, "notes_on_the_results": {"notes": ["The anisotropy is not settled, since the spins' response to spin–orbit coupling comes out unstable. An unstable response may be the method's fault, or the calculated collinear order may be no minimum.", "The remaining notes are on the crystal's structure and ground state.", "The crystal's relaxation began in space group C2/m with 12 atoms in the primitive cell, and ended within 0.03 Å of the higher symmetry of space group R-3m.", "The ground state's band edges weren't searched for again with spin–orbit coupling, so its gap with that may be too wide."]}, "run_times": {"this_calculation": ["r²SCAN single point with force-theorem magnetic anisotropy, stopped by an error, 3 runs (24 atoms, 16 k-points, spin-polarised): 1.9 to 2.7 min each on 16 vCPUs (Intel Xeon), summing to 6.6 min."]}}